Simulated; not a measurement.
{"material": "amorphous SiO₂/largely crystalline HfO₂ with an oxide layer of 50% Nd and 50% U, at 3.6×10¹⁴ cations/cm²", "family": "thinner and thicker dipole layers between amorphous silica and largely crystalline hafnia", "design": {"dopant": "U", "codopant": "Nd", "share": 50, "cations": 4}, "added_cations_1e14_per_cm2": {"Nd": 1.81, "U": 1.81}, "method": "Learned potentials made this structure. NEP89 quenched the two films, and PET-MAD relaxed them, and then, with every mass set to 25 u, melted the middle of the stack at 5000 K, held it at 3200 K for 4.5 ps, cooled it to 1400 K in 9 ps and then to 100 K, and relaxed it. r²SCAN in our DFT code at 500 eV (PAW, Γ point, dipole correction) then relaxed it for up to 12 steps, towards 0.12 eV/Å. Atoms tagged 0 stayed where the potentials put them, and those tagged 2 moved as one body. The undoped stacks' and crystalline oxides' values were calculated beforehand in our DFT code, with the same PAW files. A threshold shift is the vacuum step of a blank, which is the same stack with a layer of HfO₂, less this stack's. The learned potential is poor for open 4f shells, so it melted La in place of Nd, and only the DFT relaxation tells the two apart. There Nd is trivalent, with its 4f electrons held in the core, so their levels are left out of the gap. The blank's layer has as many cations as this one. What HSE06 adds to the blank is taken from a blank with eight. No cell was tested for whether bonds still join the silica to the hafnia.", "check_against_measurements": "At this dose the method failed its check. With La, Al and Y, mean shifts from the blank were 0.165 V off, where predicting no shift gives 0.166, though the three came out in the measured order. From the stack with no layer, which wasn't the check's zero, they were 0.05 V off. The measured values were interpolated or scaled from other doses, and the other elements and quantities are unchecked at this one. No measured shift was compared for Nd. No measured shift was compared for U.", "limits": "There is no silicon channel, gate metal or fixed charge, and the layer was put at the interface by hand. The potentials have no explicit long-range electrostatics. PET-MAD's energies favour large dipoles more than r²SCAN's do, so it probably exaggerates differences between layers. The slab's free faces can set its gap. The melt's height is fixed by an assumed volume for each oxide, which the added thickness mostly repeats.", "note": "This is one small glass. Its step scatters from glass to glass by 0.6 to 1.2 V, depending on the layer, so only the mean of many is a prediction. A state's shares are as our DFT code divides it among the atoms, and another division would give other shares.", "caution": "Some of these results are doubtful; see the notes after them.", "zero_of_the_shifts": "The blank only adds HfO₂ to HfO₂, which should shift nothing, yet its vacuum step lies 0.21 ± 0.05 V from that of the stack with no layer, for an unknown cause. So the zero of these shifts is unsure by about that much, and those from the blank were mostly more negative than the measured ones.", "threshold_shift_of_all_cells_V": {"mean": -0.228, "standard_error": 0.063, "cells": 125, "mean_from_the_stack_with_no_layer": -0.016}, "r2SCAN": {"vacuum_step_hafnia_less_silica_eV": -2.002, "slab_gap_eV": 1.609, "highest_filled_state_shares": {"O": 0.95, "Si": 0.03, "Hf": 0.01, "U": 0.0, "Nd": 0.0}, "lowest_empty_state_shares": {"O": 0.11, "Si": 0.0, "Hf": 0.01, "U": 0.88, "Nd": 0.0}, "threshold_shift_V": 0.149, "largest_force_left_eV_per_angstrom": 0.165, "dopants": {"Nd": {"effective_coordination_number": 5.91, "oxygen_bond_angstrom": 2.465, "share_of_its_oxygens_on_Si": 0.67, "share_of_its_oxygens_on_Hf": 0.5}, "U": {"effective_coordination_number": 4.65, "oxygen_bond_angstrom": 2.049, "share_of_its_oxygens_on_Si": 0.0, "share_of_its_oxygens_on_Hf": 0.75}}, "Si_O_Si_bridges": 45, "oxygens_on_one_Si": 7, "O_O_bonds": 0}, "structure_from_the_learned_potentials": {"cell_angstrom": [10.5, 10.5, 28.0], "elements": "O O O O Si O Si O O O O O Si O O Si Si Si O Si Si O O O Si O Si O O Si O O O Si O O O O O Si Si O O Si O O O O O Si Si O O O O O O Si Si O Si O O O Si Si O O Si O O Si O O Hf Hf O O O O O O O O O Hf Hf O Hf O Hf Hf Hf Hf O O Hf O Hf O O O O O O O O Hf Hf O Hf Hf Hf O O O Hf O O O O O O Hf O Hf O O O O O O Hf Hf O O O Hf O O O O Hf Hf O U U O O O Nd Nd O O O O O", "tags": "1011000011011110101110010000111011011111000100010111010000001110010100101121121211222112121112222122121112122222112222212112111112122121111222121111111111111", "positions_angstrom": [[3.519, 7.278, 10.921], [8.443, 6.073, 7.731], [5.903, 4.041, 11.739], [0.268, 9.014, 12.755], [9.724, 2.888, 8.213], [2.887, 0.908, 7.917], [4.263, 3.494, 6.885], [10.034, 6.24, 5.722], [0.808, 9.217, 10.051], [9.54, 5.077, 13.29], [4.219, 4.968, 6.218], [9.964, 6.27, 10.286], [3.743, 1.722, 9.083], [7.644, 4.898, 9.894], [0.61, 4.042, 11.429], [7.697, 0.242, 5.742], [10.119, 3.704, 12.698], [8.454, 5.959, 6.098], [9.821, 0.442, 11.334], [3.528, 1.015, 12.084], [4.642, 3.94, 12.766], [3.634, 6.554, 8.08], [2.22, 6.694, 5.916], [8.957, 2.797, 12.035], [1.938, 1.7, 6.831], [7.77, 4.581, 5.508], [6.352, 8.117, 6.002], [4.83, 7.526, 5.858], [3.307, 7.373, 13.703], [5.983, 0.419, 10.433], [7.015, 6.53, 11.771], [3.028, 2.708, 6.129], [8.917, 8.794, 8.91], [8.944, 5.504, 9.177], [8.655, 2.882, 7.025], [9.154, 1.986, 9.416], [5.126, 5.613, 9.883], [3.932, 2.487, 12.757], [3.102, 1.656, 10.538], [8.792, 1.627, 10.953], [7.491, 9.409, 8.386], [9.236, 10.458, 5.299], [0.541, 7.594, 7.816], [0.612, 9.979, 11.504], [6.641, 9.567, 5.27], [3.904, 3.24, 8.477], [10.012, 4.357, 8.847], [6.672, 9.619, 9.759], [6.643, 8.289, 7.585], [3.638, 6.215, 9.664], [6.399, 5.342, 10.877], [1.344, 6.474, 12.044], [7.672, 0.173, 7.377], [1.926, 0.284, 12.141], [0.144, 10.117, 7.584], [0.609, 8.67, 5.415], [5.844, 3.1, 6.714], [0.024, 8.908, 8.664], [0.727, 7.261, 6.216], [7.322, 1.73, 5.19], [0.921, 5.494, 10.796], [0.376, 2.867, 13.88], [2.184, 5.409, 9.784], [1.306, 0.767, 5.659], [0.179, 10.134, 5.953], [2.977, 6.614, 12.345], [0.671, 2.4, 7.632], [7.922, 5.994, 15.596], [3.73, 6.478, 6.482], [7.495, 7.1, 5.456], [5.264, 1.158, 9.18], [7.357, 3.101, 6.097], [10.36, 7.161, 17.075], [1.992, 1.706, 18.709], [7.322, 7.139, 22.382], [1.278, 3.62, 15.516], [7.651, 7.222, 17.997], [8.469, 1.89, 22.809], [2.653, 6.739, 17.622], [8.796, 3.641, 20.996], [7.948, 0.314, 15.434], [10.13, 8.93, 19.23], [3.219, 5.386, 22.807], [0.822, 3.637, 20.804], [0.782, 8.889, 22.762], [3.32, 6.728, 15.768], [6.378, 4.637, 15.783], [8.471, 8.888, 22.81], [3.451, 2.169, 17.367], [6.07, 3.642, 20.797], [5.715, 7.13, 18.426], [5.981, 3.589, 18.742], [0.668, 0.097, 18.66], [7.322, 3.639, 22.383], [3.225, 8.893, 22.806], [6.029, 8.891, 22.751], [4.661, 8.892, 21.276], [7.879, 10.17, 17.835], [9.913, 8.89, 21.287], [3.224, 1.89, 22.806], [9.217, 8.463, 14.942], [3.541, 3.639, 20.989], [5.016, 8.887, 19.193], [3.182, 8.84, 15.721], [4.813, 0.636, 16.786], [3.545, 7.14, 20.996], [3.558, 5.084, 12.374], [4.661, 1.891, 21.276], [7.324, 0.138, 22.383], [0.78, 1.891, 22.764], [9.912, 1.89, 21.288], [2.074, 3.638, 22.386], [5.964, 0.094, 18.475], [7.13, 1.925, 18.338], [8.794, 7.143, 20.991], [6.024, 5.39, 22.754], [2.074, 7.139, 22.387], [6.071, 7.138, 20.795], [0.823, 7.142, 20.803], [5.007, 5.392, 19.188], [3.544, 0.142, 20.99], [7.356, 4.626, 17.825], [4.875, 0.157, 11.581], [2.079, 0.139, 22.388], [4.987, 3.522, 16.998], [9.02, 5.746, 17.318], [10.263, 5.331, 19.09], [9.923, 1.946, 19.047], [6.369, 8.829, 14.5], [0.777, 5.394, 22.755], [1.975, 9.252, 18.234], [8.467, 5.392, 22.806], [4.658, 5.389, 21.278], [4.756, 9.846, 15.164], [6.028, 1.892, 22.75], [7.643, 2.955, 15.785], [2.324, 1.882, 15.714], [1.086, 7.493, 18.588], [2.232, 3.859, 17.449], [8.797, 0.139, 20.997], [0.823, 0.138, 20.807], [6.072, 0.139, 20.797], [0.724, 3.49, 18.695], [9.908, 5.393, 21.282], [10.417, 0.518, 16.732], [8.585, 1.56, 16.838], [7.734, 8.662, 16.056], [5.249, 4.306, 14.236], [7.238, 1.223, 11.064], [3.681, 0.235, 13.772], [1.466, 10.182, 14.565], [8.98, 7.12, 12.754], [5.202, 6.308, 16.482], [4.75, 1.842, 19.129], [5.923, 8.886, 16.95], [2.171, 5.262, 15.091], [10.159, 3.816, 16.852]]}, "structure_after_r2SCAN": {"cell_angstrom": [10.5, 10.5, 28.0], "elements": "O O O O Si O Si O O O O O Si O O Si Si Si O Si Si O O O Si O Si O O Si O O O Si O O O O O Si Si O O Si O O O O O Si Si O O O O O O Si Si O Si O O O Si Si O O Si O O Si O O Hf Hf O O O O O O O O O Hf Hf O Hf O Hf Hf Hf Hf O O Hf O Hf O O O O O O O O Hf Hf O Hf Hf Hf O O O Hf O O O O O O Hf O Hf O O O O O O Hf Hf O O O Hf O O O O Hf Hf O U U O O O Nd Nd O O O O O", "tags": "1011000011011110101110010000111011011111000100010111010000001110010100101121121211222112121112222122121112122222112222212112111112122121111222121111111111111", "positions_angstrom": [[3.366, 7.403, 10.839], [8.443, 6.073, 7.731], [5.807, 4.036, 11.624], [0.148, 9.003, 12.712], [9.724, 2.888, 8.213], [2.887, 0.908, 7.917], [4.263, 3.494, 6.885], [10.034, 6.24, 5.722], [0.778, 9.199, 10.051], [9.883, 4.772, 13.637], [4.219, 4.968, 6.218], [9.908, 6.241, 10.304], [3.729, 1.725, 9.052], [7.596, 4.881, 9.838], [0.59, 4.031, 11.386], [7.697, 0.242, 5.742], [10.154, 3.522, 12.617], [8.454, 5.959, 6.098], [9.7, 0.446, 11.336], [3.4, 1.061, 11.989], [4.49, 3.995, 12.572], [3.634, 6.554, 8.08], [2.22, 6.694, 5.916], [8.852, 2.878, 11.934], [1.938, 1.7, 6.831], [7.77, 4.581, 5.508], [6.352, 8.117, 6.002], [4.83, 7.526, 5.858], [3.299, 7.43, 13.584], [5.917, 0.409, 10.425], [7.208, 6.365, 11.891], [3.028, 2.708, 6.129], [8.914, 8.797, 8.912], [8.913, 5.486, 9.163], [8.655, 2.882, 7.025], [9.121, 1.98, 9.395], [5.155, 5.83, 9.967], [3.778, 2.566, 12.612], [3.006, 1.667, 10.46], [8.691, 1.635, 10.908], [7.491, 9.409, 8.386], [9.236, 10.458, 5.299], [0.541, 7.594, 7.816], [0.486, 9.963, 11.463], [6.641, 9.567, 5.27], [3.904, 3.24, 8.477], [10.012, 4.357, 8.847], [6.652, 9.63, 9.755], [6.643, 8.289, 7.585], [3.619, 6.279, 9.659], [6.429, 5.359, 10.888], [1.234, 6.484, 12.012], [7.672, 0.173, 7.377], [1.773, 0.33, 12.02], [0.144, 10.117, 7.584], [0.609, 8.67, 5.415], [5.844, 3.1, 6.714], [0.024, 8.908, 8.664], [0.727, 7.261, 6.216], [7.322, 1.73, 5.19], [0.884, 5.485, 10.736], [0.354, 2.471, 13.651], [2.161, 5.439, 9.752], [1.306, 0.767, 5.659], [0.179, 10.134, 5.953], [2.883, 6.692, 12.246], [0.671, 2.4, 7.632], [7.628, 6.168, 15.316], [3.73, 6.478, 6.482], [7.495, 7.1, 5.456], [5.233, 1.148, 9.162], [7.357, 3.101, 6.097], [9.918, 7.405, 16.788], [1.563, 1.95, 18.467], [6.867, 7.366, 22.113], [0.82, 3.853, 15.215], [7.246, 7.382, 17.774], [8.015, 2.116, 22.54], [2.212, 6.905, 17.448], [8.341, 3.867, 20.728], [7.574, 0.459, 15.188], [9.692, 9.171, 18.958], [2.765, 5.612, 22.538], [0.367, 3.863, 20.535], [0.328, 9.115, 22.493], [2.922, 6.9, 15.599], [6.009, 4.898, 15.583], [8.016, 9.114, 22.541], [3.045, 2.42, 17.123], [5.616, 3.868, 20.528], [5.321, 7.364, 18.216], [5.561, 3.817, 18.488], [0.273, 0.306, 18.418], [6.867, 3.866, 22.114], [2.771, 9.119, 22.537], [5.575, 9.117, 22.482], [4.207, 9.118, 21.007], [7.501, 10.418, 17.585], [9.459, 9.116, 21.018], [2.77, 2.116, 22.537], [8.825, 8.588, 14.584], [3.086, 3.866, 20.72], [4.57, 9.118, 18.936], [2.683, 8.999, 15.503], [4.356, 0.813, 16.585], [3.091, 7.367, 20.728], [3.442, 5.158, 12.158], [4.206, 2.118, 21.007], [6.87, 0.365, 22.114], [0.326, 2.118, 22.495], [9.458, 2.117, 21.02], [1.62, 3.865, 22.118], [5.533, 0.312, 18.236], [6.711, 2.131, 18.102], [8.339, 7.369, 20.722], [5.57, 5.617, 22.485], [1.62, 7.366, 22.118], [5.617, 7.365, 20.526], [0.369, 7.369, 20.534], [4.596, 5.61, 18.924], [3.09, 0.369, 20.721], [6.985, 4.786, 17.569], [4.77, 0.18, 11.551], [1.625, 0.366, 22.119], [4.582, 3.756, 16.748], [8.619, 5.957, 17.11], [9.852, 5.562, 18.815], [9.477, 2.149, 18.773], [5.986, 8.94, 14.334], [0.322, 5.62, 22.486], [1.564, 9.456, 18.012], [8.013, 5.619, 22.537], [4.204, 5.616, 21.009], [4.34, 9.911, 15.045], [5.574, 2.119, 22.481], [7.222, 3.08, 15.559], [1.938, 2.09, 15.529], [0.64, 7.709, 18.332], [1.776, 4.086, 17.149], [8.343, 0.366, 20.728], [0.369, 0.365, 20.538], [5.618, 0.365, 20.528], [0.308, 3.694, 18.417], [9.454, 5.619, 21.013], [9.993, 0.738, 16.482], [8.188, 1.79, 16.641], [7.404, 8.904, 15.757], [5.009, 4.444, 14.039], [7.144, 1.253, 11.055], [3.434, 0.422, 13.665], [1.14, 10.671, 14.358], [9.18, 6.917, 12.862], [4.83, 6.535, 16.267], [4.328, 2.077, 18.874], [5.574, 9.119, 16.749], [1.862, 5.423, 14.842], [9.72, 3.951, 16.601]]}, "notes_on_the_results": {"known_limit": "Where our DFT code holds a lanthanide's 4f shell in the core, it uses pslibrary's PAW files with an added f projector. That projector was set by agreement with VASP, so a repeat in VASP isn't wholly independent. "}, "run_times": ["melt and quench of 2 cells with the learned potential PET-MAD, 64 runs (157 atoms): 1,991 to 5,179 s each on 4 vCPUs (AMD EPYC, Intel Xeon).", "r²SCAN relaxation in our DFT code, 126 runs (157 atoms): 367 to 2,082 s each on 16 vCPUs (AMD EPYC, Intel Xeon).", "HSE06 single point in our DFT code, 4 runs (157 atoms): 545 to 947 s each on 16 vCPUs (AMD EPYC)."]}